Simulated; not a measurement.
{"formula": "Sc3Mo", "space_group": "Pnma", "property": "Bader charges", "method": {"name": "r²SCAN, with Bader's analysis of the density", "program": "our DFT code", "known_error": "In our tests on over 100 crystals, our DFT code's and VASP's mean charges of an element differed by 0.01 e in the median, and by about 0.3 e at most, in perchlorates, where our DFT code's match a calculation with all the electrons."}, "notes": ["Sites are numbered by element in the order of the structure's list, and are given only where an element's atoms differ by 0.05 e or more.", "A Bader charge is not an oxidation state: in a salt it's usually smaller, and in an alloy it also counts how the atoms share the space.", "Our own script averages the atoms' charges, and gives any maximum of the density on a bond between two like atoms of a non-metal or metalloid to those atoms.", "Electrons between the atoms, as in an electride, count as an atom's unless the density has a maximum there."], "values": {"mean_charges_e": {"Sc": 1.17, "Mo": -3.5}, "charges_of_unlike_sites_e": {"Sc1": 1.26, "Sc2": 1.12}, "mean_basin_volumes_Å3": {"Sc": 14.8, "Mo": 44.1}}, "structure": {"cell": {"a": 7.523, "b": 8.535, "c": 5.517}, "sites": [["Sc", "4c", 0.0326, 0.25, 0.1062], ["Sc", "8d", 0.1742, 0.066, 0.6125], ["Mo", "4c", 0.373, 0.25, 0.9313]], "relaxed_in": "r²SCAN", "starting_structure": "a calculated one from the Alexandria database"}, "ground_state": {"method": "r²SCAN", "program": "our DFT code", "energy_above_hull_meV_per_atom": 122, "magnetic_order": "none"}, "run_times": {"this_property": ["Our DFT code, r²SCAN single point with Bader charges (16 atoms, 240 k-points): 28 s on 16 vCPUs (Intel Xeon)."]}}